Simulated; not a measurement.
{"formula": "CsRbNpS3", "space_group": "C2/c", "property": "refractive index and optical absorption", "method": {"name": "r²SCAN+rVV10 by independent particles, moved to HSE06's gap, without excitons, local fields, phonons or spin–orbit coupling", "program": "dft", "known_error": "We have no test on magnets, and in our tests on 54 other crystals with direct gaps over 1.2 eV, it missed the refractive index measured below the gap by 3% on average."}, "notes": ["Spin–orbit coupling, which is left out, splits a partly filled f shell, and may change the gap and this spectrum markedly.", "The onsets share the error of HSE06's gap. We have no test on such magnets, and in our tests on four magnetic dioxides of actinides HSE06 missed the measured gap by 0.3 eV on average.", "Coordinates of k are in the reciprocal axes of the conventional cell.", "The remaining notes are on the crystal's structure and ground state.", "A partly filled 5f shell has several states in r²SCAN, and a calculation can end in one that is up to 0.1 eV per atom above the lowest, with another gap and another ranking of the magnetic orders.", "The ground state's moments on neptunium are the spins alone, without the orbital moments that spin–orbit coupling brings. The real moments on neptunium, and their order, may be quite different, or they may vanish.", "r²SCAN puts the filled 5f levels of neptunium too high and the empty ones too low, so the real gap may be much wider than r²SCAN's.", "r²SCAN+rVV10 can choose the wrong magnetic order, or give one to a crystal that really has none."], "caution": "Some of these results are doubtful; see the notes after them.", "values": {"refractive_index_at_long_wavelengths": 2.03, "electronic_permittivity": 4.11, "refractive_index_at_589_nm": 2.23, "refractive_index_at_589_nm_by_polarisation": {"nearly perpendicular to the bc plane": 1.95, "along b": 2.17, "at 7° from c": 2.53}, "birefringence_at_long_wavelengths": 0.278, "birefringence_at_589_nm": 0.584, "abbe_number": null, "onset_of_direct_absorption_at_1_per_μm_eV": 2.35, "onset_above_band_gap_eV": 0.17, "onset_of_direct_absorption_at_10_per_μm_eV": 2.43, "direct_absorption_at_589_nm_per_μm": 0, "efficiency_of_an_ideal_solar_cell_0.5_μm_thick_by_direct_absorption_percent": 14.5}, "structure": {"cell": {"a": 7.63, "b": 15.776, "c": 7.261, "beta": 103.45}, "sites": [["Cs", "4e", 0, 0.2499, 0.25], ["Rb", "4e", 0, 0.5871, 0.25], ["Np", "4e", 0, 0.947, 0.25], ["S", "4e", 0, 0.787, 0.25], ["S", "8f", 0.2132, 0.0452, 0.5068]], "relaxed_in": "r²SCAN+rVV10", "starting_structure": "a calculated one from the Alexandria database"}, "ground_state": {"method": "r²SCAN+rVV10", "program": "dft", "energy_above_hull_meV_per_atom": 96, "magnetic_order": "ferromagnetic", "kind_of_order_is_decided_in_this_method": false}, "notes_on_the_results": {"notes": ["Every transition is moved up by 1.35 eV, which makes the least direct gap 2.23 eV, as in HSE06. The band gap in HSE06 is 2.18 eV, and without phonons nothing is absorbed between the two.", "The transition across r²SCAN+rVV10's least direct gap, at a point near k = (0.61, 0, −0.29), is forbidden or nearly so: its Kane energy 2|p|²/m is under 0.01 eV. No transition at that point up to 3.0 eV higher has a mean Kane energy of 1 eV.", "Some polarisation reaches 1 per μm at 2.33 eV, and at 2.70 eV all of them do, a spread of 0.36 eV. The first polarisation lies at 9° from c and the last perpendicular to the bc plane, 83° apart.", "Up to 9 eV, the mean ε₂, smoothed by 0.1 eV, has peaks of 2.1 at 2.7 eV, 0.99 at 3.5 eV, 3.3 at 5.4 eV and 4.1 at 8.3 eV.", "The mean index rises by 0.0596 from 656 to 486 nm, for an Abbe number of 20.7, which doesn't count, since the crystal absorbs at or near those wavelengths.", "Sunlight (AM1.5G) offers 11.0 mA/cm² above the band gap of 2.18 eV, of which a film 500 nm thick on a mirror, with no reflection at its front, absorbs 8.4. With only the radiative loss of a perfect absorber with that gap, a film's efficiency would be 14.5%. That is as uncertain as the absorption near the edge.", "The shift exceeds the gap that it corrects, so the strength of the absorption near the edge is uncertain. Where that absorption is strong, the index is uncertain too, even at long wavelengths. In a magnet one shift for all transitions is crude, and those within an ion's own shell, which colour many such crystals, are missing. With Np, spin–orbit coupling could lower the edge by anything from almost nothing to about 1.2 eV, and no value from this spectrum is corrected for that. If p, d or f levels of Np form a band edge, spin–orbit coupling mixes them, which can brighten a weak or forbidden transition, though not one that parity forbids, and can shrink the spread between polarisations. r²SCAN+rVV10 misplaces the f levels of Np, so the transitions from or to them are unreliable.", "The remaining notes are on the crystal's structure and ground state.", "The magnetic order is undecided, since the lowest states are too close to rank with confidence."]}, "run_times": {"this_property": ["HSE06 single point with band energies (12 atoms, 3×3×3 k-mesh, bands at 8 k-points, spin-polarised): 9.1 min on 16 vCPUs (Intel Xeon).", "HSE06 single point with band energies (12 atoms, 3×3×3 k-mesh, bands at 8 k-points, spin-polarised): 5.9 min on 32 vCPUs (Intel Xeon).", "PBEsol+U single point, 2 runs (12 atoms, 6 k-points, spin-polarised): 16 to 60 s each on 4 vCPUs (Intel Xeon).", "PBEsol+U search for the lowest filling of the orbitals (12 atoms, 6 k-points, spin-polarised, light settings): 87 s on 4 vCPUs (Intel Xeon).", "r²SCAN+rVV10 single point with independent-particle optics, 2 runs (12 atoms, 96 k-points, spin-polarised): 80 s (1 k-point for the optics, 45 empty bands) and 15 min (97 empty bands, k·p interpolation between the k-points) on 16 vCPUs (Intel Xeon).", "Together these used 10 vCPU-hours."]}}